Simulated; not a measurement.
{"formula": "Ca2LaAg6", "space_group": "P6/mmm", "property": "relaxed structure and formation energy", "method": {"name": "r²SCAN", "program": "dft", "known_error": "On alloys and other crystals with few anions or none in our tests, it missed measured formation enthalpies by 0.05 eV per atom and volumes by 1.5% on average. Its competing phases and elements may have used any of our builds. Put on one zero, their energies agreed within 0.13 meV per atom in nine of ten, but about one magnetic run in fifty ended in another state."}, "notes": ["A learned potential took the relaxation's first steps, and DFT finished it. No distortion of lower symmetry was looked for, except any that an order of spins or orbitals brings, so the crystal may be unstable against one.", "The hull is built from a list of measured and predicted phases of these elements, in the same method. Most of those were relaxed by a learned potential and then loosely by DFT, which in a few left the potential's cell as it was.", "In our tests the cohesive energies of 22 transition metals missed by 0.4 eV per atom on average, and a compound carries its elements' errors in proportion.", "The states at the Fermi level are averaged over about 0.1 eV.", "The formation energy is relative to fcc Ca, double hcp La and fcc Ag.", "Our list of phases has no other structure of this formula, so none was compared."], "values": {"formation_energy_eV_per_atom": -0.258, "energy_above_hull_meV_per_atom": 29, "cohesive_energy_eV_per_atom": 3.07, "band_gap_eV": 0.0, "states_at_fermi_level_per_eV_per_atom": 0.51, "unenhanced_sommerfeld_coefficient_mJ_per_K2_per_mol_of_atoms": 1.19, "density_g_per_cm3": 6.69, "volume_Å3_per_atom": 23.89, "magnetic_order": "none", "dimensions_of_bonding": 3, "is_polar": false, "nearest_neighbours_Å": {"Ag–Ag": 2.71, "Ca–Ag": 3.29, "La–Ag": 3.31}, "neighbours": {"Ca": "12 Ag at 3.29 Å and 2 Ca at 3.67 Å", "La": "12 Ag at 3.31 Å and 2 La at 3.67 Å", "Ag": "3 Ag (1 at 2.71 and 2 at 2.76 Å), 4 Ca at 3.29 Å and 2 La at 3.31 Å"}, "lowest_mixture_of_other_formulas": [{"formula": "CaLaAg4", "space_group": "Imm2", "share_of_atoms": 0.667, "formation_energy_eV_per_atom": -0.29, "structure_is_from": "OQMD"}, {"formula": "CaAg2", "space_group": "Imma", "share_of_atoms": 0.333, "formation_energy_eV_per_atom": -0.28, "structure_is_from": "the Materials Project"}], "energy_above_that_mixture_meV_per_atom": 29}, "structure": {"cell": {"a": 8.226, "c": 3.669}, "sites": [["Ca", "2c", "1/3", "2/3", 0], ["La", "1a", 0, 0, 0], ["Ag", "6k", 0.3351, 0, 0.5]], "relaxed_in": "r²SCAN", "before_relaxation": {"source": "a calculated one from the Alexandria database", "space_group": "P6/mmm", "cell": {"a": 8.308, "c": 3.678}, "sites": [["Ca", "2c", "1/3", "2/3", 0], ["La", "1a", 0, 0, 0], ["Ag", "6k", 0.3349, 0, 0.5]]}}, "notes_on_the_results": {"notes": ["No lower state came from starting with parallel or opposed spins."]}, "run_times": {"relaxation_and_ground_state": ["The learned potential PET-MAD, first guess at the structure, which DFT may not use (9 atoms): 16 s on 4 vCPUs (AMD EPYC).", "r²SCAN single point, 7 runs (9 atoms): from 9 s (250 k-points, light settings) to 18 s (360 k-points, light settings) on 4 vCPUs, summing to 1.9 min.", "r²SCAN single point, 3 runs (18 atoms, spin-polarised, light settings): from 9 s (5×5×5 k-mesh) to 24 s (180 k-points) on 16 vCPUs (AMD EPYC), summing to 49 s.", "r²SCAN relaxation (9 atoms, 250 k-points, 5 steps): 26 s on 4 vCPUs (AMD EPYC).", "r²SCAN single point with band energies (9 atoms, 275 k-points, bands at 108 k-points): 8 s on 16 vCPUs (AMD EPYC).", "Together these used 25 vCPU-minutes."]}}